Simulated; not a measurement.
{"formula": "NaLi2NpCl6", "space_group": "R3", "property": "relaxed structure and formation energy", "method": {"name": "r²SCAN", "program": "dft", "known_error": "On compounds of Pa to Cm in our tests, with or without rVV10, it missed over 50 measured formation enthalpies by 0.07 to 0.08 eV per atom and 147 volumes by 2.2% on average."}, "notes": ["A learned potential took the relaxation's first steps, and DFT finished it. No distortion of lower symmetry was looked for, except any that an order of spins or orbitals brings, so the crystal may be unstable against one.", "The values with spin–orbit coupling rest on a further run, with no atom moved and the spins started along c. All the others leave it out. With Pa to Cm we haven't tested the coupling's effect on the formation energy against measurement, and it can differ much between functionals and between programs.", "The hull is built from a list of measured and predicted phases of these elements, in the same method. Most of those were relaxed by a learned potential and then loosely by DFT, which in a few left the potential's cell as it was.", "In our tests the cohesive energies of Th to Cm missed by up to 1 eV per atom.", "A label such as Li1 counts that element's sites, in the structure's order.", "The formation energy is relative to bcc Na, bcc Li, α-Np and Cl₂ molecules.", "Our list of phases has no other structure of this formula, so none was compared.", "A partly filled 5f shell has several states in r²SCAN, and a calculation can end in one that is up to 0.1 eV per atom above the lowest, with another gap and another ranking of the magnetic orders.", "The moments on neptunium are the spins alone, without the orbital moment, which opposes the spin and is usually as large or larger. The real moments on neptunium, and their order, may be quite different, or they may vanish.", "Neptunium has no stable isotope, so this crystal is radioactive.", "r²SCAN can choose the wrong magnetic order, or give one to a crystal that really has none."], "caution": "Some of these results are doubtful; see the notes after them.", "structure": {"cell": {"a": 6.714, "c": 18.311}, "sites": [["Na", "3a", 0, 0, 0], ["Li", "3a", 0, 0, 0.206], ["Li", "3a", 0, 0, 0.7034], ["Np", "3a", 0, 0, 0.504], ["Cl", "9b", 0.0385, 0.3415, 0.7725], ["Cl", "9b", 0.049, 0.7047, 0.2728]], "relaxed_in": "r²SCAN", "before_relaxation": {"source": "a calculated one from the Alexandria database", "space_group": "R3", "cell": {"a": 6.762, "c": 18.563}, "sites": [["Na", "3a", 0, 0, 0], ["Li", "3a", 0, 0, 0.205], ["Li", "3a", 0, 0, 0.7045], ["Np", "3a", 0, 0, 0.5058], ["Cl", "9b", 0.0312, 0.3415, 0.7719], ["Cl", "9b", 0.0499, 0.7044, 0.2714]]}}, "values": {"formation_energy_eV_per_atom": -2.205, "energy_above_hull_meV_per_atom": 44, "cohesive_energy_eV_per_atom": 3.84, "band_gap_eV": 1.96, "gap_is_direct": true, "least_direct_gap_eV": 1.96, "density_g_per_cm3": 3.39, "volume_Å3_per_atom": 23.83, "magnetic_order": "ferromagnetic", "kind_of_order_is_decided_in_this_method": false, "net_moment_μB_per_formula_unit": 4.0, "formation_energy_with_spin_orbit_eV_per_atom": -2.182, "band_gap_with_spin_orbit_eV": 1.89, "dimensions_of_bonding": 3, "is_polar": true, "nearest_neighbours_Å": {"Li–Cl": 2.49, "Np–Cl": 2.74, "Na–Cl": 2.76}, "neighbours": {"Na": "6 Cl (3 at 2.76 and 3 at 2.85 Å) [NaCl₆ octahedron, angles 79 to 105°]", "Li1": "6 Cl (3 at 2.49 and 3 at 2.78 Å) [LiCl₆ octahedron, uneven bonds, angles 81 to 98°]", "Li2": "6 Cl (3 at 2.52 and 3 at 2.71 Å) [LiCl₆ octahedron, angles 82 to 97°]", "Np": "6 Cl (3 at 2.74 and 3 at 2.77 Å) [NpCl₆ octahedron, angles 80 to 103°]", "Cl1": "2 Li at 2.52 and 2.78 Å, 1 Np at 2.74 Å and 1 Na at 2.85 Å", "Cl2": "2 Li at 2.49 and 2.71 Å, 1 Na at 2.76 Å and 1 Np at 2.77 Å"}, "shortest_distances_of_other_pairs_Å": {"Li–Np": 3.65, "Na–Li": 3.77}, "lowest_mixture_of_other_formulas": [{"formula": "LiCl", "space_group": "Fm-3m", "share_of_atoms": 0.4, "formation_energy_eV_per_atom": -2.071, "structure_is_from": "the Materials Project"}, {"formula": "NpCl3", "space_group": "P6_3/m", "share_of_atoms": 0.4, "formation_energy_eV_per_atom": -2.504, "structure_is_from": "the Materials Project"}, {"formula": "NaCl", "space_group": "Fm-3m", "share_of_atoms": 0.2, "formation_energy_eV_per_atom": -2.098, "structure_is_from": "the Materials Project"}], "energy_above_that_mixture_meV_per_atom": 44}, "notes_on_the_results": {"notes": ["The lowest orders that were compared lie within 1 meV per magnetic atom of each other, so in this method the crystal would order only below about 10 K, if at all, unless other pairs of spins couple more strongly.", "Through its 6 Cl, Na shares a face with 1 Li, edges with 3 Li, and corners with 3 Li and 6 Np. Through its 6 Cl, Li1 shares a face with 1 Na, edges with 3 Np, and corners with 3 Na and 6 Li (Li–Cl–Li 139 to 141°). Through its 6 Cl, Li2 shares a face with 1 Np, edges with 3 Na, and corners with 6 Li (Li–Cl–Li 139 to 141°) and 3 Np. Through its 6 Cl, Np shares a face with 1 Li, edges with 3 Li, and corners with 6 Na and 3 Li.", "The magnetic order is undecided, since the lowest states are too close to rank with confidence.", "The band gap is direct, at the zone-boundary point k = (0, 0.5, 1). Both edges of the gap belong to the majority spin. The valence bands are as high at Γ, to within 0.01 eV. r²SCAN puts the filled 5f levels of neptunium too high and the empty ones too low, so the real gap may be much wider than r²SCAN's, as it was by 1.5 to 2 eV in our tests of three dioxides. Here k is in the reciprocal axes of the conventional cell."]}, "run_times": {"relaxation_and_ground_state": ["The learned potential PET-OMat, first guess at the structure, which DFT may not use (10 atoms): 9 s on 4 vCPUs (AMD EPYC).", "r²SCAN single point, 4 runs (spin-polarised): from 40 s (10 atoms, 50 k-points, light settings) to 1.7 min (20 atoms, 25 k-points, light settings) on 4 vCPUs (Intel Xeon), summing to 4.8 min.", "r²SCAN single point, 4 runs (spin-polarised): from 38 s (20 atoms, 32 k-points, light settings) to 73 s (20 atoms, 98 k-points) on 16 vCPUs (Intel Xeon), summing to 3.3 min.", "r²SCAN relaxation (10 atoms, 50 k-points, spin-polarised, 8 steps): 64 s on 16 vCPUs (Intel Xeon).", "r²SCAN single point with band energies, 2 runs (10 atoms, 196 k-points, spin-polarised): 45 s (bands at 42 k-points) and 49 s (bands at 41 k-points) on 16 vCPUs (Intel Xeon).", "r²SCAN single point with band energies (10 atoms, 3×3×3 k-mesh, bands at 12 k-points, spin-polarised): 84 s on 4 vCPUs (Intel Xeon).", "r²SCAN+SOC single point with band energies (10 atoms, 3×3×3 k-mesh, bands at 12 k-points): 62 s on 16 vCPUs (Intel Xeon).", "Together these used 2.3 vCPU-hours."]}}